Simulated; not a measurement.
{"fragment": "H2", "formula": "H2", "covered_by": "Si*, 15 in the cell, or 13.0 a nm²", "face": "NiSi₂(111)", "about": "Part of a network of reactions for the thermal atomic layer deposition of NiSi2 on itself. The slab was cut from the crystal at rev-vdW-DF2's lattice (a = 5.437 Å), and is 10.9 Å thick, with its lowest 50% of atoms held and Si outermost. In rev-vdW-DF2 it had the lowest surface energy of 18 endings of 9 low-index faces that aren't polar, each in its smallest cell, at chemical potentials midway between those of the film's equilibria with its two neighbouring solids. In rev-vdW-DF2's tests of this slab with Cl, CO and an adatom, a finer k-mesh than the energies' moved an energy of adsorption by up to 0.02 eV (2.5%), a wider cell (where the site was the same) by 0.009 eV (1.1%), and more held layers by 0.01 eV (1.2%), where the percentages are of those energies' mean size.", "method": "Plane-wave PAW DFT in our DFT code. rev-vdW-DF2 made the structures and vibrations, from starts that learned potentials proposed, and r²SCAN+rVV10, optB88-vdW and RPBE are single points on those structures. optB88-vdW is close kin to rev-vdW-DF2, so their agreement shows little. RPBE has no dispersion, so it binds large fragments too weakly, to the slab and to each other. A star marks what is adsorbed. Energies are electronic, with no zero-point energy unless they say so. PET-MAD ran with D3 dispersion. The slab is Ni36Si72, with its lowest 54 atoms held, in a cell of 1.15 nm² by 30 Å, with a dipole correction. Its k-mesh is 2×2 shifted for structures and 3×3 shifted for energies, which are extrapolated from a Gaussian smearing of 0.2 eV. Each energy had a search for lower electronic states. rev-vdW-DF2's also tested for a magnet, and the other methods have spin only where it found one. In a bond or a structure the slab's atoms are marked (s) and the layer's (l), and z is from the slab's highest atom under the layer alone. Atoms count as bonded within 1.22 times the sum of their covalent radii plus 0.1 Å, and hollows of different stacking aren't told apart. Wavenumbers are with the slab held still, so by the reduced mass the stretch of a bond to one of its atoms is too low, by up to about half where that atom is much the lighter. The layer is held still too, so the stretch of a heavy atom's bond to one of its light atoms can be several times too low. The layer serves as the surface. Its atoms stay near their places in the lowest arrangement found in which all touch the slab, and none of the slab's moves by over about 1.8 Å. Each energy is taken against that layer alone. Whatever the equation names is added to the whole layer. Whether such a layer would form, or last at a process's temperature, isn't tested here.", "the_layer_alone_in_rev-vdW-DF2": {"copies_by_their_bonds": {"Si to 1 Si": 7, "Si to 1 Ni and 3 Si": 5, "Si to 1 Ni and 2 Si": 3}, "contacts_of_bonding_length_between_copies": {"Si–Si": 20}}, "known_errors": ["Against 9 binding energies of H, O and small molecules on Ru, Rh and Ir, derived from measurements, the mean absolute error was 0.33 eV (29% of the mean size) in rev-vdW-DF2, 0.49 (43%) in r²SCAN+rVV10, 0.33 (29%) in optB88-vdW and 0.29 (25%) in RPBE. In rev-vdW-DF2, all of them were too strong. RPBE's error is mostly that of NH₃ and two alkanes, which it binds too weakly or not at all. In rev-vdW-DF2, 7 differences between them of over 0.2 eV (0.61 on average) were 25% off, and 100% had the right sign. So rev-vdW-DF2 missed our pass mark (0.2 eV and 25%, with differences under 50% off and 85% right in sign). Trends between faces are barely tested. No measured case had a halogen, a precursor or a large ligand, or was on Mo or a compound.", "That check is of clean faces. Among spectators only two values were checked, water's binding among O on Ru and CO's barrier to burning among O on Rh (with 0.44 of a layer, against the measured 0.5), and the mean absolute error was 0.18 eV (20% of the mean size) in rev-vdW-DF2, 0.33 (37%) in r²SCAN+rVV10, 0.18 (21%) in optB88-vdW and 0.27 (30%) in RPBE. These are too few for a pass.", "A lower arrangement may exist. A fragment that is no step's reactant has seldom had such a start.", "Of 161 random states and tops on covered faces, a search twice as long from another seed found one lower by over 0.1 eV for 29 (18%), by 1.12 eV at most, and only a higher one for 25. It found one for 1 of the 2 that had none.", "In 14 random cases with no spin in the narrower cells, VASP's r²SCAN+rVV10 gave the saddles' heights over their two ends within 0.008 eV of this program's on average (1.0% of their mean size), and 0.04 eV at worst."], "search": "The learned potential PET-MAD relaxed 40 starts, and then 16 changes to the lowest. The starts brought the free molecule down onto the layer, so a lower form may lie behind a barrier. Another learned potential relaxed the lowest again, with more starts. DFT relaxed 5 of the proposed structures.", "reaction": "H2(g) → H2*", "its_energy_eV": {"covered": {"rev-vdW-DF2": -0.08, "r²SCAN+rVV10": -0.06, "optB88-vdW": -0.09, "RPBE": 0.02, "range": "0.11 eV, of values near zero (0.03 eV without RPBE)", "signs": "too near zero to tell"}, "clean": {"rev-vdW-DF2": -0.05, "r²SCAN+rVV10": -0.04, "optB88-vdW": -0.06, "RPBE": 0.02}}, "rise_from_the_clean_face_eV": {"rev-vdW-DF2": -0.03, "r²SCAN+rVV10": -0.02, "optB88-vdW": -0.03, "RPBE": 0.0, "range": "0.03 eV, of values near zero (0.01 eV without RPBE)", "signs": "too near zero to tell"}, "in_rev-vdW-DF2": {"bonded": "no bond to the slab", "bonded_on_the_clean_face": "no bond to the slab", "bonds_to_the_slab_Å": "none, and the nearest contact is 3.50 Å", "own_bonds_Å": {"H1–H2": 0.75}, "bader_charge_e": -0.02, "bader_charges_e": {"H1": -0.01, "H2": -0.0}, "work_function_eV": {"the_layer_alone": 4.69, "with_it": 4.69}, "wavenumbers_cm-1": "56 112 144 153 168 4251", "structure_Å": "H1 0.00 0.00 4.25; H2 0.17 0.60 3.84"}, "run_times": ["a search for a fragment's layers with the learned potential PET-MAD (129 atoms): 3,088 s on 16 vCPUs (AMD EPYC).", "anneals by molecular dynamics, and relaxations with a learned potential, and not DFT (123 atoms): 116 s on one shared H100.", "relaxations with a learned potential, and not DFT, 2 runs (123 to 125 atoms): 1 to 10 s each on one shared H100.", "rev-vdW-DF2 relaxation of a slab in our DFT code, 9 runs (123 to 125 atoms): 83 to 554 s each on 16 vCPUs (AMD EPYC, Intel Xeon).", "rev-vdW-DF2 single point on a slab in our DFT code, with a search for lower electronic states, 4 runs (123 to 125 atoms): 48 to 545 s each on 16 vCPUs (AMD EPYC).", "a search for a fragment's poses with the learned potential PET-MAD (125 atoms): 172 s on 16 vCPUs (AMD EPYC).", "r²SCAN+rVV10 single point on a slab in our DFT code, with a search for lower electronic states, 2 runs (123 to 125 atoms): 547 to 630 s each on 16 vCPUs (Intel Xeon).", "optB88-vdW single point on a slab in our DFT code, with a search for lower electronic states, 2 runs (123 to 125 atoms): 70 to 178 s each on 16 vCPUs (AMD EPYC, Intel Xeon).", "RPBE single point on a slab in our DFT code, with a search for lower electronic states, 2 runs (123 to 125 atoms): 62 to 90 s each on 16 vCPUs (AMD EPYC, Intel Xeon).", "rev-vdW-DF2 force constants of an adsorbate by finite differences in our DFT code (125 atoms): 493 s on 16 vCPUs (Intel Xeon)."]}